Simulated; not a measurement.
{"formula": "C10H6AgNO2", "space_group": "C2/c", "property": "orbital make-up of the electronic states", "method": {"name": "r²SCAN+rVV10, with Löwdin's projections of the states", "program": "our DFT code", "known_error": "In our tests on 61 crystals, our DFT code and VASP agreed within 0.05 eV on a centre and 1 point on a share nine times in ten, but another choice of orbitals often changes a share by 10 to 60% of itself, and typically moves a centre by 0.1 eV, or by 0.3 for an early metal's d and 0.7 for a metal's p."}, "notes": ["Our DFT code projects the states on free atoms' orbitals, made orthogonal by Löwdin's method, and our own script averages over energy, so counts and shares are approximate.", "A shell's centre is the mean energy of the middle 80% of its filled states, over all its element's atoms, and its marks are the means around their 10% and 90% points. Its count includes its share of the bonds, so a formally empty shell has one too.", "Energies are from the valence-band top, and states are counted down to −12 eV. A shell may have gaps between its marks, so its centre is a mean and needn't be a level. Weight in a distant band can pull a mark far out, and the centre too.", "The shares of the highest filled and the lowest empty state are means over any states that are degenerate with them. Those within 0.3 eV can differ, since a flatter band nearby can outweigh that state.", "The rest of the states lies in shells that aren't named, such as most elements' outer s, or in no orbital, as between the atoms. Most metals' empty p shells aren't projected on, so their neighbours' counts and shares take in part of that weight.", "The remaining notes are on the crystal's structure and ground state.", "r²SCAN+rVV10 puts Cu's and Ag's filled d levels too high, so such a compound's gap is typically 0.6 to 1.1 eV too narrow, and can close."], "caution": "Some of these results are doubtful; see the notes after them.", "values": {"filled_shells": {"Ag 4d": {"electrons_per_atom": 9.9, "centre_eV": -2.09, "lower_mark_eV": -3.4, "upper_mark_eV": -0.7}, "C 2p": {"electrons_per_atom": 2.6, "centre_eV": -5.65, "lower_mark_eV": -9.9, "upper_mark_eV": -1.9}, "O 2p": {"electrons_per_atom": 4.7, "centre_eV": -4.03, "lower_mark_eV": -7.7, "upper_mark_eV": -1.2}, "N 2p": {"electrons_per_atom": 3.5, "centre_eV": -4.64, "lower_mark_eV": -9.3, "upper_mark_eV": -1.2}, "H 1s": {"electrons_per_atom": 0.7, "centre_eV": -6.62, "lower_mark_eV": -10.4, "upper_mark_eV": -3.9}}, "shares_within_0.3_eV_of_the_valence_band_top_percent": {"Ag 4d": 59, "O 2p": 22, "N 2p": 8, "C 2p": 3, "H 1s": 1, "the rest": 6}, "shares_within_0.3_eV_of_the_conduction_band_bottom_percent": {"C 2p": 78, "N 2p": 13, "O 2p": 4, "Ag 4d": 1, "the rest": 4}, "shares_of_the_highest_filled_state_percent": {"Ag 4d": 57, "O 2p": 25, "N 2p": 8, "C 2p": 4, "H 1s": 1, "the rest": 5}, "shares_of_the_lowest_empty_state_percent": {"C 2p": 78, "N 2p": 14, "O 2p": 3, "the rest": 4}}, "structure": {"cell": {"a": 12.835, "b": 14.224, "c": 9.108, "beta": 106.2}, "sites": [["Ag", "8f", 0.0201, 0.0875, 0.4413], ["C", "8f", 0.0336, 0.3, 0.5381], ["C", "8f", 0.0609, 0.3946, 0.5722], ["C", "8f", 0.1296, 0.4382, 0.5028], ["C", "8f", 0.141, 0.0792, 0.8514], ["C", "8f", 0.1414, 0.2904, 0.3741], ["C", "8f", 0.1721, 0.3867, 0.4009], ["C", "8f", 0.1853, 0.2376, 0.2743], ["C", "8f", 0.2151, 0.1253, 0.7714], ["C", "8f", 0.245, 0.221, 0.7965], ["C", "8f", 0.244, 0.4271, 0.3271], ["O", "8f", 0.1063, 0.1291, 0.942], ["O", "8f", 0.1214, 0.007, 0.324], ["N", "8f", 0.0714, 0.2491, 0.4429], ["H", "8f", 0.0219, 0.2639, 0.9101], ["H", "8f", 0.0271, 0.4322, 0.6516], ["H", "8f", 0.1523, 0.5112, 0.5257], ["H", "8f", 0.1633, 0.1639, 0.256], ["H", "8f", 0.2118, 0.2617, 0.8734], ["H", "8f", 0.2331, -0.0005, 0.6533]], "relaxed_in": "r²SCAN+rVV10", "starting_structure": "a measured one from the Crystallography Open Database"}, "ground_state": {"method": "r²SCAN+rVV10", "program": "our DFT code", "energy_above_hull_meV_per_atom": 230, "magnetic_order": "none"}, "notes_on_the_results": {"notes": ["What a shell has below the lowest energy that is counted, as in the 2s bands of N, O and F, is left out, so its count can be short. That limit may run through a band here, so the marks and centres of H 1s may depend on it.", "The remaining notes are on the crystal's structure and ground state.", "Its volume ends 6% smaller than in the measured structure from which it began. The calculation leaves out thermal and zero-point expansion."]}, "run_times": {"this_property": ["Our DFT code, r²SCAN+rVV10 single point with density of states (80 atoms, 3×3×3 k-mesh, 252-point k-mesh for the density of states): 3.2 min on 16 vCPUs (AMD EPYC)."]}}